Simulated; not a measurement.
{"formula": "Y2AuZn7", "space_group": "P-4m2", "property": "relaxed structure and formation energy", "method": {"name": "r²SCAN", "program": "dft", "known_error": "On alloys and other crystals with few anions or none in our tests, it missed measured formation enthalpies by 0.05 eV per atom and volumes by 1.5% on average. Its competing phases and elements may have used any of our builds. Put on one zero, their energies agreed within 0.13 meV per atom in nine of ten, but about one magnetic run in fifty ended in another state."}, "notes": ["A learned potential took the relaxation's first steps, and DFT finished it. No distortion of lower symmetry was looked for, except any that an order of spins or orbitals brings, so the crystal may be unstable against one.", "The values with spin–orbit coupling rest on a further run, with no atom moved. All the others leave it out.", "The hull is built from a list of measured and predicted phases of these elements, in the same method. Most of those were relaxed by a learned potential and then loosely by DFT, which in a few left the potential's cell as it was.", "In our tests the cohesive energies of 22 transition metals missed by 0.4 eV per atom on average, and a compound carries its elements' errors in proportion.", "The states at the Fermi level are averaged over about 0.1 eV.", "A label such as Zn1 counts that element's sites, in the structure's order.", "The formation energy is relative to hcp Y (ferromagnetic in r²SCAN, unlike the real metal; the moments lower that metal by about 40 meV per Y atom), fcc Au and hcp Zn.", "Our list of phases has no other structure of this formula, so none was compared."], "structure": {"cell": {"a": 4.128, "c": 10.576}, "sites": [["Y", "2g", 0, 0.5, 0.2554], ["Au", "1a", 0, 0, 0], ["Zn", "1b", 0.5, 0.5, 0], ["Zn", "1c", 0.5, 0.5, 0.5], ["Zn", "1d", 0, 0, 0.5], ["Zn", "2g", 0, 0.5, 0.6309], ["Zn", "2g", 0, 0.5, 0.8571]], "relaxed_in": "r²SCAN", "before_relaxation": {"source": "a calculated one from the Alexandria database", "space_group": "P-4m2", "cell": {"a": 4.124, "c": 10.92}, "sites": [["Y", "2g", 0, 0.5, 0.2564], ["Au", "1a", 0, 0, 0], ["Zn", "1b", 0.5, 0.5, 0], ["Zn", "1c", 0.5, 0.5, 0.5], ["Zn", "1d", 0, 0, 0.5], ["Zn", "2g", 0, 0.5, 0.6334], ["Zn", "2g", 0, 0.5, 0.8548]]}}, "values": {"formation_energy_eV_per_atom": -0.403, "energy_above_hull_meV_per_atom": 47, "cohesive_energy_eV_per_atom": 2.6, "band_gap_eV": 0.0, "states_at_fermi_level_per_eV_per_atom": 0.51, "unenhanced_sommerfeld_coefficient_mJ_per_K2_per_mol_of_atoms": 1.19, "density_g_per_cm3": 7.67, "volume_Å3_per_atom": 18.02, "magnetic_order": "none", "formation_energy_with_spin_orbit_eV_per_atom": -0.41, "band_gap_with_spin_orbit_eV": 0.0, "states_at_fermi_level_with_spin_orbit_per_eV_per_atom": 0.5, "dimensions_of_bonding": 3, "is_polar": false, "nearest_neighbours_Å": {"Zn–Zn": 2.39, "Au–Zn": 2.56, "Y–Zn": 3.15}, "neighbours": {"Y": "14 Zn at 3.15 to 3.40 Å and 2 Au at 3.40 Å", "Au": "8 Zn (4 at 2.56 and 4 at 2.92 Å) and 4 Y at 3.40 Å [distorted cuboctahedron]", "Zn1": "4 Zn at 2.56 Å, 4 Au at 2.92 Å and 4 Y at 3.40 Å [distorted cuboctahedron]", "Zn2 and Zn3": "8 Zn (4 at 2.49 and 4 at 2.92 Å) and 4 Y at 3.31 Å [distorted cuboctahedron]", "Zn4": "5 Zn (1 at 2.39 and 4 at 2.49 Å) and 4 Y at 3.16 Å", "Zn5": "3 Zn (1 at 2.39 and 2 at 2.56 Å), 2 Au at 2.56 Å and 4 Y at 3.15 Å"}, "lowest_mixture_of_other_formulas": [{"formula": "Y3Zn22", "space_group": "I4_1/amd", "share_of_atoms": 0.357, "formation_energy_eV_per_atom": -0.3, "structure_is_by_analogy": true}, {"formula": "YZn5", "space_group": "P6/mmm", "share_of_atoms": 0.343, "formation_energy_eV_per_atom": -0.345, "structure_is_from": "the Materials Project"}, {"formula": "YAuZn", "space_group": "Pnma", "share_of_atoms": 0.3, "formation_energy_eV_per_atom": -0.749, "structure_is_by_analogy": true}], "energy_above_that_mixture_meV_per_atom": 47}, "notes_on_the_results": {"notes": ["No lower state came from starting with parallel or opposed spins."]}, "run_times": {"relaxation_and_ground_state": ["The learned potential PET-MAD, first guess at the structure, which DFT may not use (10 atoms): 11 s on 4 vCPUs (Intel Xeon).", "r²SCAN single point, 8 runs (10 atoms): from 12 s (196 k-points, light settings) to 49 s (196 k-points, spin-polarised, light settings) on 4 vCPUs, summing to 4.0 min.", "r²SCAN single point, 4 runs (20 atoms, spin-polarised, light settings): from 16 s (98 k-points) to 26 s (108 k-points) on 16 vCPUs (AMD EPYC), summing to 83 s.", "r²SCAN relaxation, 2 runs (10 atoms): 14 s (256 k-points, 7 steps) and 19 s (486 k-points, 6 steps) on 16 vCPUs (AMD EPYC).", "r²SCAN single point with band energies (10 atoms, 256 k-points, bands at 126 k-points): 13 s on 16 vCPUs (AMD EPYC).", "r²SCAN single point with density of states (10 atoms, 147 k-points, 1,176-point k-mesh for the density of states): 39 s on 4 vCPUs (Intel Xeon).", "r²SCAN+SOC single point with density of states (10 atoms, 147 k-points, 1,176-point k-mesh for the density of states): 33 s on 16 vCPUs (AMD EPYC).", "Together these used 62 vCPU-minutes."]}}